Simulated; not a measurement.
{"formula": "Ba4SrO5", "space_group": "I4/m", "property": "lattice thermal conductivity", "of": {"temperature_K": 600}, "method": {"name": "the phonons' Boltzmann equation with three-phonon, four-phonon and isotope scattering, and wave-like tunnelling between branches, on forces from r²SCAN", "program": "The DFT code, phono3py 4.13 and FourPhonon 1.3, with our own scripts for the force constants", "known_error": "In our tests near 300 K, some in PBEsol, crystals that were too anharmonic for this method or had imaginary modes came out at 0.3 to 4 times the measured value."}, "notes": ["Ba and Sr are ordered here on sites with like surroundings, over which a real sample may mix them at random. The conductivity is the ordered model's. Scattering by disorder is left out, so the disordered alloy's may be several times lower, above all where it mixes unlike masses.", "An element's sites are numbered in the order in which the structure lists them.", "Wavevectors q are in the reciprocal axes of the conventional cell.", "The remaining notes are on the crystal's structure and ground state.", "The gap in r²SCAN is typically 20 to 30% too narrow, by our tests."], "caution": "Some of these results are doubtful; see the notes after them.", "structure": {"cell": {"a": 8.648, "c": 5.472}, "sites": [["Ba", "8h", 0.2024, 0.3985, 0], ["Sr", "2a", 0, 0, 0], ["O", "2b", 0, 0, 0.5], ["O", "8h", 0.0953, 0.7137, 0]], "relaxed_in": "r²SCAN", "starting_structure": "a calculated one from the Alexandria database"}, "values": {"conductivity_W_per_m_K": null}, "ground_state": {"method": "r²SCAN", "program": "dft", "energy_above_hull_meV_per_atom": 15, "magnetic_order": "none"}, "notes_on_the_results": {"notes": ["The conductivity isn't settled, since at 600 K the calculated widths of its phonons are on average 28.5% of their frequencies, counting none as over 100%, and we trust this perturbation theory only up to 8%. Without four-phonon scattering, whose calculated rates are unsure once they are so high, the mean width would be 15.1%. The fitted force constants give no imaginary phonon.", "The solution itself came to 1.07 W/(m K), as a mean over directions. That and the figures below may be far off, and count as no values. In our tests, crystals that were too anharmonic mostly came out at 0.4 to 0.9 times their measured conductivities, but CuI at 4 times. The force constants were fitted to the forces in 128 randomly displaced supercells, with Born charges found by perturbation theory with r²SCAN.", "By direction, the solution came to 1.03 W/(m K) in the plane of a and b, and 1.14 along c.", "The heat capacity is 1.99 MJ/(m³ K). In displacements as large as classical thermal motion's, the cubic forces are 26% of the harmonic ones. The strongest bonds set that figure, which says little of a loosely held atom. Over all the modes, most of which carry little heat, the phonons' widths are on average 28.5% of their frequencies, and would be 15.1% without four-phonon scattering. Four-phonon collisions make 33% of the scattering of those that carry the heat.", "Half of the heat is carried by phonons below 47 cm⁻¹, and nine tenths below 320, in a spectrum that reaches 419. Half is carried by free paths of over 5.2 nm, in modes that hold 0.72% of the heat capacity. Half is carried by phonons that are faster than 2.4 km/s, and half by those that live longer than 1.9 ps. These medians follow whichever modes still carry the heat, so more scattering can raise them.", "By frequency, in steps of 50 cm⁻¹ from zero, the shares of the heat are 53, 16, 6, 4, 4, 5, 6 and 6%, with 1% above 400. By branch, counted from the lowest at each wavevector, the first 6 carry 25, 21, 17, 1, 1 and 0%, and the other 24 together 35%.", "These are the 8 modes with the largest shares of the heat on this mesh of 882 wavevectors, each with its number of equivalent wavevectors, its frequency, speed and lifetime, and their joint share: branch 1 at q = (1/7, 0, 0), ×4, 14 cm⁻¹, 2.5 km/s, 48 ps, 7.3%; branch 2 at q = (0, 0, 1/9), ×2, 17 cm⁻¹, 2.4 km/s, 40 ps, 4.2%; branch 1 at q = (0, 0, 1/9), ×2, 17 cm⁻¹, 2.4 km/s, 40 ps, 4.2%; branch 3 at q = (1/7, 0, 0), ×4, 26 cm⁻¹, 4.7 km/s, 6.6 ps, 3.6%; branch 1 at q = (1/7, 0, 1/9), ×8, 22 cm⁻¹, 2.4 km/s, 12 ps, 3.6%; branch 1 at q = (1/7, 1/7, 0), ×4, 19 cm⁻¹, 2.4 km/s, 26 ps, 3.4%; branch 3 at q = (1/7, 0, 1/9), ×8, 40 cm⁻¹, 4.5 km/s, 2.6 ps, 2.7%; branch 3 at q = (1/7, 1/7, 1/9), ×8, 47 cm⁻¹, 4.4 km/s, 2.9 ps, 2.5%. The modes nearest Γ also stand for the longer waves that the mesh misses, so their shares, and those of the lowest frequencies, depend on the mesh. The four-phonon rates are sampled at random, so the lifetime and share of a mode that is scattered mostly that way can be far off.", "It would be 37% higher without four-phonon scattering, the same with one isotope of each element, and the same by relaxation times. Tunnelling between modes gives 45% of it, or 0.48 W/(m K), which is left out of the shares of the heat above. Our own correction for the longest sound waves, which phono3py's mesh samples poorly, gives 8% of the conductivity. In grains of 100 nm, whose walls scatter every phonon, it is 0.97 W/(m K), or 91% as much. Of the heat in those grains, tunnelling aside, half is carried below 58 cm⁻¹ and nine tenths below 333, and the lowest three branches carry 55%. With the bulk crystal's tunnelling, the conductivity within such a grain is 0.94 W/(m K) along a, 0.94 along b and 1.03 along c. Tunnelling isn't calculated again for the mean values without four-phonon scattering, with one isotope of each element and in grains, but is held at 0.48 W/(m K).", "By the fitted force constants, the lowest optical mode at Γ is 72 cm⁻¹, moving the atoms mostly along c, with 57% of its kinetic energy on O (49% on O1) and 42% on Sr; and the lowest mode of the waves that double the cell, at q = (1/2, 1/2, 0), is 49 cm⁻¹, moving the atoms mostly perpendicular to c, with 100% of its kinetic energy on Ba.", "At 600 K its phonons are strongly damped. Heat then also shifts their frequencies, which is left out, and can change the value by a third or more.", "A separate calculation of its harmonic spectrum, by frozen waves, found no imaginary mode at its own wavevectors."]}, "run_times": {"this_property": ["Drawing of randomly displaced supercells: 2 s on 4 vCPUs (Intel Xeon).", "r²SCAN single point, 98 runs: from 10 s (40 atoms, 4 k-points) to 33 s (40 atoms, 2×2×2 k-mesh) on 4 vCPUs (AMD EPYC), summing to 30 min.", "r²SCAN single point, 34 runs (50 atoms): from 9 s (6 k-points) to 18 s (2×2×2 k-mesh) on 16 vCPUs (AMD EPYC), summing to 6.6 min.", "r²SCAN DFPT permittivity and Born charges with their ground state (10 atoms, 96 k-points, further k-points of its own for the field's response): 9 s on 16 vCPUs (AMD EPYC).", "phono3py and FourPhonon, phonon Boltzmann transport with three-phonon scattering and randomly sampled four-phonon processes, after a fit of force constants to given forces (10 atoms, 882 three-phonon q-points): 3.6 min on 16 vCPUs (AMD EPYC).", "Together these used 4.8 vCPU-hours."]}}